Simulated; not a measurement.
{"formula": "NaBaGaS3", "space_group": "Pnma", "property": "Bader charges", "method": {"name": "r²SCAN, with Bader's analysis of the density", "program": "our DFT code", "known_error": "In our tests on over 100 crystals, our DFT code's and VASP's mean charges of an element differed by 0.01 e in the median, and by about 0.3 e at most, in perchlorates, where our DFT code's match a calculation with all the electrons."}, "notes": ["Sites are numbered by element in the order of the structure's list, and are given only where an element's atoms differ by 0.05 e or more.", "A Bader charge is not an oxidation state: in a salt it's usually smaller, and in an alloy it also counts how the atoms share the space.", "Our own script averages the atoms' charges, and gives any maximum of the density on a bond between two like atoms of a non-metal or metalloid to those atoms.", "The remaining notes are on the crystal's structure and ground state.", "The gap in r²SCAN is typically 20 to 30% too narrow, by our tests."], "values": {"mean_charges_e": {"Na": 0.87, "Ba": 1.51, "Ga": 1.29, "S": -1.22}, "charges_of_unlike_sites_e": {"S1": -1.27, "S2": -1.25, "S3": -1.23, "S4": -1.24, "S5": -1.17}, "mean_basin_volumes_Å3": {"Na": 9.9, "Ba": 27.1, "Ga": 12.6, "S": 33.9}}, "structure": {"cell": {"a": 19.627, "b": 8.877, "c": 6.944}, "sites": [["Na", "4a", 0, 0, 0], ["Na", "4c", 0.1124, 0.25, 0.2179], ["Ba", "8d", 0.1679, 0.5094, 0.704], ["Ga", "4c", 0.3129, 0.25, 0.7257], ["Ga", "4c", 0.4616, 0.25, 0.8839], ["S", "4c", 0.0593, 0.25, 0.7821], ["S", "4c", 0.2388, 0.25, 0.9741], ["S", "4c", 0.2502, 0.25, 0.4584], ["S", "4c", 0.4574, 0.25, 0.2068], ["S", "8d", 0.1101, 0.5569, 0.2603]], "relaxed_in": "r²SCAN", "starting_structure": "a measured one from the Crystallography Open Database"}, "ground_state": {"method": "r²SCAN", "program": "our DFT code", "energy_above_hull_meV_per_atom": 0, "magnetic_order": "none"}, "run_times": {"this_property": ["Our DFT code, r²SCAN single point with Bader charges (48 atoms, 40 k-points): 46 s on 16 vCPUs (AMD EPYC)."]}}